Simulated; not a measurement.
{"material": "amorphous SiO₂/largely crystalline HfO₂ with an oxide layer of 50% P and 50% U", "family": "dipole layers between amorphous silica and largely crystalline hafnia", "design": {"dopant": "U", "codopant": "P", "share": 50}, "added_cations_1e14_per_cm2": {"P": 3.63, "U": 3.63}, "method": "Learned potentials made this structure. NEP89 quenched the two films, and PET-MAD relaxed them, and then, with every mass set to 25 u, melted the middle of the stack at 5000 K, held it at 3200 K for 4.5 ps, cooled it to 1400 K in 9 ps and then to 100 K, and relaxed it. r²SCAN at 500 eV (PAW, Γ point, dipole correction) then relaxed it for up to 12 steps, towards 0.12 eV/Å. Atoms tagged 0 stayed where the potentials put them, and those tagged 2 moved as one body. The undoped stacks' and crystalline oxides' values were calculated beforehand in the DFT code, with the same PAW files. A threshold shift is the vacuum step of a blank, which is the same stack with a layer of HfO₂, less this stack's. In trials with P alone, no chain of bonds joined the silica to the hafnia in 3 of 16 cells. The shift of such a cell is that of two separate faces with the oxide between them, and not of a bonded gate stack.", "check_against_measurements": "This method missed its check: for six elements, differences between mean shifts were 0.32 V off, where 0.25 was allowed and predicting no change gives 0.44. That supports a large change's direction, and not its size. The other quantities are unchecked. No measured shift was compared for P. No measured shift was compared for U.", "limits": "There is no silicon channel, gate metal or fixed charge, and the layer was put at the interface by hand. The potentials have no explicit long-range electrostatics. PET-MAD's energies favour large dipoles more than r²SCAN's do, so it probably exaggerates differences between layers. The slab's free faces can set its gap. The melt's height is fixed by an assumed volume for each oxide, which the added thickness mostly repeats.", "note": "This is one small glass. Its step scatters from glass to glass by 0.6 to 1.2 V, depending on the layer, so only the mean of many is a prediction. A state's shares are as the DFT code divides it among the atoms, and another division would give other shares.", "zero_of_the_shifts": "The blank only adds HfO₂ to HfO₂, which should shift nothing, yet its vacuum step lies 0.26 ± 0.05 V from that of the stack with no layer, for an unknown cause. So the zero of these shifts is unsure by about that much, and those from the blank were mostly more negative than the measured ones.", "threshold_shift_of_all_cells_V": {"mean": -0.467, "standard_error": 0.073, "cells": 119, "mean_from_the_stack_with_no_layer": -0.19}, "left_out_of_the_mean_because": "the gap was under 0.2 eV", "r2SCAN": {"vacuum_step_hafnia_less_silica_eV": -1.944, "slab_gap_eV": 0.031, "highest_filled_state_shares": {"O": 0.95, "Si": 0.05, "Hf": 0.0, "U": 0.0, "P": 0.0}, "lowest_empty_state_shares": {"O": 0.09, "Si": 0.0, "Hf": 0.0, "U": 0.91, "P": 0.0}, "threshold_shift_V": 0.36, "largest_force_left_eV_per_angstrom": 0.077, "dopants": {"P": {"effective_coordination_number": 3.85, "oxygen_bond_angstrom": 1.532, "share_of_its_oxygens_on_Si": 0.07, "share_of_its_oxygens_on_Hf": 0.43}, "U": {"effective_coordination_number": 4.63, "oxygen_bond_angstrom": 2.028, "share_of_its_oxygens_on_Si": 0.16, "share_of_its_oxygens_on_Hf": 0.47}}, "Si_O_Si_bridges": 45, "oxygens_on_one_Si": 6, "O_O_bonds": 0}, "structure_from_the_learned_potentials": {"cell_angstrom": [10.5, 10.5, 30.0], "elements": "O O Si O O O O Si O O O Si O O O Si O Si Si O O O O O O O Si O Si Si O O O Si O O Si O Si O Si O O O O Si O O Si O Si O O O O Si O O Si O O Si Si O O Si Si O Si Si O O O Hf O Hf O Hf Hf Hf Hf Hf O O O O O Hf O O O O O O O Hf O Hf O Hf O Hf O O Hf O Hf O Hf O O O Hf O O O O Hf O O O O O Hf O Hf Hf O O O Hf O Hf O O O O Hf O Hf O O O O O U O O O O U U P O O P O O O O O O O O O O P O U O O O P O", "tags": "011101100111100111110100110110010101000001100110000011000111101100001101111222121222221211121211222122211122121111222122121211211211111122222121111111111111111111111111111111", "positions_angstrom": [[8.967, 6.445, 8.057], [9.88, 10.388, 13.159], [2.066, 2.701, 11.372], [4.988, 6.851, 9.56], [9.405, 0.626, 7.943], [8.199, 5.489, 16.244], [9.282, 4.902, 10.187], [9.169, 3.607, 6.188], [5.308, 5.463, 5.229], [1.055, 1.775, 12.227], [7.982, 8.729, 12.574], [7.562, 7.42, 11.747], [3.45, 7.903, 11.511], [7.286, 8.563, 7.821], [1.901, 3.538, 7.47], [0.426, 0.267, 11.964], [7.744, 0.026, 9.988], [2.022, 4.356, 8.837], [9.192, 10.378, 9.382], [2.707, 9.556, 9.552], [4.008, 9.13, 7.31], [3.616, 4.701, 9.003], [6.119, 5.39, 7.662], [0.86, 5.498, 8.73], [4.405, 10.28, 11.335], [7.514, 3.88, 11.749], [3.455, 10.267, 8.305], [8.458, 6.209, 12.359], [3.042, 9.406, 11.131], [6.698, 5.622, 6.11], [3.082, 10.198, 5.148], [10.328, 0.357, 10.482], [2.336, 0.606, 7.481], [8.69, 9.475, 13.814], [7.866, 4.524, 5.763], [3.423, 2.059, 10.861], [9.377, 0.523, 6.316], [7.292, 7.122, 5.754], [1.704, 3.716, 5.867], [3.676, 7.601, 5.014], [1.979, 0.696, 5.886], [1.735, 9.794, 11.996], [5.972, 7.178, 12.019], [3.804, 6.419, 7.194], [4.608, 0.813, 8.828], [3.867, 4.58, 12.797], [5.949, 1.918, 11.16], [8.884, 2.026, 5.864], [8.414, 7.812, 8.731], [9.402, 3.874, 7.773], [4.685, 5.792, 8.385], [0.396, 0.261, 5.739], [1.49, 3.492, 10.112], [2.437, 3.785, 12.604], [2.661, 4.949, 5.304], [9.754, 5.168, 8.678], [0.123, 4.007, 5.506], [10.083, 4.16, 12.602], [6.452, 2.864, 12.382], [4.05, 5.469, 11.512], [7.742, 7.431, 10.159], [7.172, 8.71, 6.187], [8.87, 4.761, 11.732], [5.138, 3.661, 12.991], [8.358, 9.813, 5.818], [4.127, 9.036, 5.693], [3.829, 6.07, 5.611], [2.122, 2.226, 5.311], [4.657, 6.914, 11.136], [4.717, 1.128, 10.479], [5.762, 9.239, 5.521], [9.637, 8.814, 9.019], [9.123, 4.363, 19.328], [7.346, 3.063, 19.557], [2.116, 4.256, 19.448], [3.887, 9.336, 23.451], [0.386, 5.455, 24.931], [2.134, 1.5, 24.554], [3.979, 8.394, 19.478], [7.383, 4.092, 23.461], [5.631, 5.685, 20.824], [2.136, 6.752, 24.559], [9.125, 5.502, 22.979], [7.387, 7.9, 24.986], [9.123, 0.251, 22.968], [0.385, 7.898, 24.982], [7.489, 6.879, 20.972], [0.385, 4.089, 23.456], [7.428, 9.584, 21.279], [0.512, 6.867, 20.65], [7.352, 1.664, 21.162], [5.638, 8.222, 23.17], [5.582, 4.358, 19.376], [2.134, 5.501, 22.976], [7.316, 8.211, 17.133], [0.316, 8.502, 19.51], [7.382, 2.647, 24.984], [7.384, 9.338, 23.451], [9.132, 2.976, 23.167], [9.194, 5.659, 20.775], [9.134, 8.222, 23.167], [0.384, 9.337, 23.453], [7.379, 0.205, 24.925], [0.354, 4.384, 21.326], [0.769, 3.978, 14.156], [9.132, 9.65, 19.293], [9.131, 1.501, 24.553], [5.633, 2.975, 23.17], [2.141, 0.445, 20.847], [5.636, 5.504, 22.978], [0.36, 1.596, 21.091], [0.277, 2.672, 17.511], [0.376, 2.972, 19.513], [4.663, 9.79, 14.85], [3.886, 0.202, 24.924], [2.136, 2.972, 23.164], [0.385, 2.645, 24.977], [9.087, 0.561, 20.87], [5.632, 0.252, 22.966], [3.885, 7.896, 24.982], [7.387, 4.37, 21.276], [2.135, 8.222, 23.167], [5.729, 7.108, 19.253], [5.636, 6.751, 24.564], [3.929, 9.583, 21.247], [3.861, 2.987, 19.605], [5.633, 1.498, 24.554], [7.52, 10.197, 14.704], [3.901, 4.345, 21.33], [0.377, 0.204, 24.924], [5.637, 0.544, 20.882], [9.039, 1.88, 19.355], [2.176, 5.614, 20.849], [0.173, 5.738, 14.828], [3.604, 2.823, 17.547], [0.328, 9.567, 21.265], [7.382, 5.455, 24.941], [9.134, 6.752, 24.563], [3.882, 2.644, 24.984], [3.885, 4.088, 23.458], [2.132, 0.249, 22.971], [6.287, 0.402, 16.931], [3.885, 5.454, 24.933], [3.824, 6.865, 20.877], [10.232, 2.662, 15.111], [5.779, 9.037, 16.036], [9.111, 7.139, 18.962], [3.875, 1.604, 21.153], [5.13, 6.919, 15.285], [3.442, 5.569, 14.062], [7.152, 1.785, 15.79], [7.398, 8.313, 19.388], [1.74, 6.696, 17.405], [2.718, 6.711, 16.123], [2.135, 9.391, 19.404], [10.495, 1.687, 16.368], [7.204, 2.985, 17.284], [2.13, 1.763, 19.375], [9.04, 1.11, 16.52], [5.624, 1.869, 19.346], [4.345, 4.776, 16.27], [0.82, 7.954, 17.311], [4.383, 8.628, 17.439], [2.529, 3.361, 15.286], [5.731, 9.608, 19.397], [7.142, 2.22, 13.709], [3.97, 6.02, 15.452], [2.581, 6.806, 18.669], [9.476, 6.746, 16.177], [9.293, 8.313, 14.863], [0.779, 5.546, 17.324], [0.994, 0.637, 16.132], [3.791, 3.193, 16.122], [4.922, 2.461, 15.445]]}, "structure_after_r2SCAN": {"cell_angstrom": [10.5, 10.5, 30.0], "elements": "O O Si O O O O Si O O O Si O O O Si O Si Si O O O O O O O Si O Si Si O O O Si O O Si O Si O Si O O O O Si O O Si O Si O O O O Si O O Si O O Si Si O O Si Si O Si Si O O O Hf O Hf O Hf Hf Hf Hf Hf O O O O O Hf O O O O O O O Hf O Hf O Hf O Hf O O Hf O Hf O Hf O O O Hf O O O O Hf O O O O O Hf O Hf Hf O O O Hf O Hf O O O O Hf O Hf O O O O O U O O O O U U P O O P O O O O O O O O O O P O U O O O P O", "tags": "011101100111100111110100110110010101000001100110000011000111101100001101111222121222221211121211222122211122121111222122121211211211111122222121111111111111111111111111111111", "positions_angstrom": [[8.967, 6.445, 8.057], [9.975, 10.385, 13.151], [2.132, 2.664, 11.308], [5.009, 6.884, 9.529], [9.405, 0.626, 7.943], [8.372, 5.374, 15.806], [9.32, 4.889, 10.193], [9.169, 3.607, 6.188], [5.308, 5.463, 5.229], [1.122, 1.784, 12.224], [8.203, 8.646, 12.477], [7.597, 7.378, 11.715], [3.428, 7.81, 11.479], [7.286, 8.563, 7.821], [1.901, 3.538, 7.47], [0.499, 0.262, 11.945], [7.797, -0.016, 10.015], [2.022, 4.362, 8.823], [9.23, 10.37, 9.383], [2.714, 9.536, 9.544], [4.008, 9.13, 7.31], [3.608, 4.72, 9.024], [6.119, 5.39, 7.662], [0.86, 5.498, 8.73], [4.448, 10.179, 11.306], [7.588, 3.734, 11.689], [3.455, 10.267, 8.305], [8.369, 6.097, 12.349], [3.066, 9.336, 11.108], [6.698, 5.622, 6.11], [3.082, 10.198, 5.148], [10.389, 0.353, 10.471], [2.336, 0.606, 7.481], [8.878, 9.348, 13.746], [7.866, 4.524, 5.763], [3.482, 1.984, 10.867], [9.377, 0.523, 6.316], [7.292, 7.122, 5.754], [1.704, 3.716, 5.867], [3.676, 7.601, 5.014], [1.979, 0.696, 5.886], [1.791, 9.776, 11.994], [5.996, 7.325, 12.006], [3.804, 6.419, 7.194], [4.608, 0.813, 8.828], [4.028, 4.47, 12.697], [6.018, 1.786, 11.105], [8.884, 2.026, 5.864], [8.414, 7.812, 8.731], [9.402, 3.874, 7.773], [4.685, 5.792, 8.385], [0.396, 0.261, 5.739], [1.517, 3.436, 10.067], [2.538, 3.796, 12.482], [2.661, 4.949, 5.304], [9.754, 5.168, 8.678], [0.123, 4.007, 5.506], [10.107, 4.115, 12.595], [6.548, 2.704, 12.315], [4.327, 5.402, 11.475], [7.756, 7.369, 10.136], [7.172, 8.71, 6.187], [8.883, 4.692, 11.714], [5.232, 3.479, 12.942], [8.358, 9.813, 5.818], [4.127, 9.036, 5.693], [3.829, 6.07, 5.611], [2.122, 2.226, 5.311], [4.72, 6.922, 11.111], [4.757, 1.037, 10.465], [5.762, 9.239, 5.521], [9.648, 8.802, 9.024], [9.419, 3.976, 19.159], [7.653, 2.668, 19.406], [2.417, 3.892, 19.28], [4.197, 8.914, 23.29], [0.696, 5.033, 24.77], [2.444, 1.078, 24.393], [4.273, 8.015, 19.337], [7.693, 3.67, 23.3], [5.917, 5.283, 20.665], [2.446, 6.33, 24.398], [9.435, 5.081, 22.818], [7.697, 7.478, 24.824], [9.433, -0.17, 22.807], [0.695, 7.476, 24.82], [7.781, 6.481, 20.825], [0.695, 3.667, 23.295], [7.743, 9.168, 21.112], [0.794, 6.465, 20.558], [7.658, 1.252, 21.003], [5.948, 7.8, 23.009], [5.883, 3.984, 19.21], [2.444, 5.08, 22.814], [7.635, 7.924, 17.028], [0.639, 8.086, 19.408], [7.693, 2.225, 24.822], [7.695, 8.916, 23.29], [9.442, 2.554, 23.006], [9.499, 5.236, 20.628], [9.444, 7.8, 23.006], [0.694, 8.915, 23.291], [7.69, -0.217, 24.764], [0.651, 3.964, 21.152], [0.903, 3.836, 14.022], [9.456, 9.24, 19.155], [9.441, 1.08, 24.392], [5.943, 2.554, 23.008], [2.445, 0.068, 20.697], [5.946, 5.082, 22.816], [0.671, 1.198, 20.931], [0.593, 2.289, 17.353], [0.687, 2.576, 19.344], [4.855, 9.471, 14.801], [4.196, -0.22, 24.763], [2.447, 2.551, 23.003], [0.695, 2.224, 24.815], [9.406, 0.167, 20.717], [5.942, -0.169, 22.804], [4.196, 7.475, 24.82], [7.693, 3.967, 21.108], [2.445, 7.801, 23.006], [6.025, 6.729, 19.106], [5.947, 6.329, 24.403], [4.259, 9.186, 21.077], [4.158, 2.605, 19.436], [5.943, 1.076, 24.393], [7.654, 10.01, 14.627], [4.205, 3.947, 21.16], [0.687, -0.217, 24.763], [5.93, 0.163, 20.727], [9.347, 1.482, 19.203], [2.47, 5.215, 20.704], [0.402, 5.617, 14.738], [3.841, 2.524, 17.376], [0.634, 9.166, 21.124], [7.692, 5.034, 24.78], [9.444, 6.331, 24.402], [4.192, 2.223, 24.822], [4.195, 3.667, 23.297], [2.442, -0.172, 22.81], [6.447, 0.194, 16.776], [4.195, 5.033, 24.772], [4.117, 6.464, 20.702], [10.334, 2.584, 15.036], [6.018, 8.772, 15.959], [9.406, 6.737, 18.841], [4.174, 1.217, 20.998], [5.421, 6.658, 15.239], [3.656, 5.433, 13.984], [7.365, 1.549, 15.648], [7.708, 7.92, 19.276], [1.97, 6.376, 17.267], [3.005, 6.48, 16.057], [2.429, 9.024, 19.272], [10.712, 1.457, 16.125], [7.49, 2.703, 17.174], [2.438, 1.38, 19.216], [9.275, 0.846, 16.331], [5.918, 1.485, 19.195], [4.586, 4.51, 16.142], [1.043, 7.637, 17.146], [4.615, 8.319, 17.321], [2.768, 3.135, 15.115], [6.067, 9.231, 19.225], [7.289, 2.023, 13.594], [4.233, 5.787, 15.367], [2.756, 6.511, 18.566], [9.67, 6.58, 16.067], [9.5, 8.188, 14.751], [1.056, 5.206, 17.171], [1.188, 0.47, 15.655], [4.016, 2.939, 15.96], [5.179, 2.222, 15.306]]}, "run_times": ["melt and quench of 2 cells with the learned potential PET-MAD, 64 runs (174 atoms): 2,369 to 5,615 s each on 4 vCPUs (AMD EPYC, Intel Xeon).", "r²SCAN relaxation, 128 runs (174 atoms): 483 to 8,116 s each on 16 vCPUs (AMD EPYC, Intel Xeon).", "HSE06 single point, 4 runs (174 atoms): 619 to 844 s each on 16 vCPUs (AMD EPYC)."]}